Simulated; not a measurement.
{"formula": "InAlAs2", "space_group": "P-4m2", "property": "point defect", "of": {"defect": "C on As's site"}, "method": {"name": "HSE06 supercell at one k-point, with the atoms held where r²SCAN+rVV10 left them after a search in PBEsol, and corrected for its size", "program": "VASP 6.6.1, with our DFT code for the band gap and the permittivities, and pydefect 0.10.1 for the correction", "known_error": "Only two deep acceptors' levels were checked, which were 0.06 and 0.13 eV deeper than measured."}, "notes": ["Charges from +1 to −1 were calculated, in a supercell of 48 atoms whose images lie 11.0 Å apart. There, at one mean-value k-point, away from Γ, VASP relaxed ten defect structures with PBEsol, and then, with r²SCAN+rVV10, the best at each charge that the defect held. A relaxation stops, often at its first step in the second functional, once it is predicted to gain under 4 meV more in the first or 8 meV in the second, and that gain is counted. One that runs out of steps may have up to 50 meV left. The size correction (after Kumagai and Oba) uses a static permittivity of 12.1 to 12.3 by axis.", "Only the nearest neighbours are listed, so longer bonds may be left out.", "A shallow level's depth isn't the hybrid's own, since the model takes its mass and permittivity from the study in r²SCAN.", "The remaining notes are on the crystal's structure and ground state.", "The gap in r²SCAN+rVV10 is typically 20 to 30% too narrow, by our tests."], "caution": "Some of these results are doubtful; see the notes after them.", "values": {"host_band_gap_eV": 1.53, "stable_charges": [0, -1], "transition_levels": [{"charges": "0/-1", "above_valence_band_eV": 0.04, "below_conduction_band_eV": 1.49, "kind": "shallow acceptor"}]}, "structure": {"cell": {"a": 4.144, "c": 5.875}, "sites": [["In", "1a", 0, 0, 0], ["Al", "1c", 0.5, 0.5, 0.5], ["As", "2g", 0, 0.5, 0.2714]], "relaxed_in": "r²SCAN+rVV10", "starting_structure": "a calculated one, made by putting other elements into a structure from the Materials Project or the Crystallography Open Database and relaxing it with the learned potential PET-OMat"}, "ground_state": {"method": "r²SCAN+rVV10", "program": "our DFT code", "energy_above_hull_meV_per_atom": 12, "magnetic_order": "none"}, "notes_on_the_results": {"notes": ["VASP then ran HSE06 on two of the defect's structures and on the perfect cell, with the atoms held. Those are the states that were stable in r²SCAN or might become so, and the hybrid hasn't tested any other charge. The valence-band top is the perfect cell's highest level, moved by r²SCAN's step from its k-point to the true top, and the gap of 1.5 eV is HSE06's by our DFT code.", "As the Fermi level rises through the gap, the defect's charge goes from 0 to −1. (0/−1) is shallow: no deeper state of its hole was found, and a hydrogen-like model with a calculated band mass of 0.4 free-electron masses binds it by roughly 0.036 eV. No positive state was found to be stable in the gap.", "Counting from the valence-band top, the study from r²SCAN+rVV10's energies, in the same gap, has (0/−1) shallow, about 0.036 eV from the valence-band top by a hydrogen-like model.", "At a charge of −1, it has 2 Al at 2.00 Å and 2 In at 2.25 Å, where As had 2 Al at 2.47 Å and 2 In at 2.61 Å.", "In HSE06 some of the charge is in a band at a charge of 0, so that state is left out.", "These further numbers aren't settled. A state at a charge of 0 isn't counted, since some of the charge is in a band. If it is counted, then by HSE06's own states, at 0 and −1, (0/−1) lies 0.07 eV inside the valence band. The energy of so spread a hole depends on the cell. At its one k-point, the perfect crystal's highest filled level lies 0.40 eV below the valence-band top, and the hole gains up to 0.11 eV by exchange with itself.", "The remaining notes are on the crystal's structure and ground state.", "Another structure of this formula, one from Alexandria in space group I-42d, lies 12 meV per atom below the crystal."]}, "run_times": {"this_property": ["Our DFT code, r²SCAN single point, 2 runs (4 atoms): 4 s (96 k-points) and 5 s (392 k-points) on 4 vCPUs (AMD EPYC).", "Our DFT code, r²SCAN single point with band energies, 3 runs (4 atoms): from 3 s (96 k-points, bands at 14 k-points) to 5 s (96 k-points, bands at 78 k-points) on 4 vCPUs (AMD EPYC), summing to 12 s.", "Our DFT code, HSE06 single point with band energies (4 atoms, 245 k-points, bands at 4 k-points): 38 s on 16 vCPUs (AMD EPYC).", "Our DFT code, r²SCAN DFPT Γ-point phonons, permittivity and Born charges with their ground state (4 atoms, 216 k-points, 1,000-point k-mesh for the density and further k-points of its own for the field's response): 79 s on 4 vCPUs (Intel Xeon 6975P-C).", "pydefect, finite-size charge corrections, 10 runs: 2 to 3 s each on 4 vCPUs (AMD EPYC), summing to 28 s.", "Its runs, timed or not, include those on the perfect crystal, and the semilocal search for the defect's structures."]}}